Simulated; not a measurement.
{"formula": "Ca2NiRuO6", "space_group": "C2/m", "property": "orbital make-up of the electronic states", "method": {"name": "r²SCAN+U (U = 2.4 eV on Ni), with Löwdin's projections of the states", "program": "our DFT code", "known_error": "In our tests on eleven compounds of Cr to Ni, VASP's U, which acts on other orbitals than our DFT code's, gave the d states 1 to 9 points more of the valence edge, in one made the lowest empty state another band's, and moved the d states' centre up by up to 0.4 eV and the anion's p down by up to 0.6 in the five where those were compared, while another choice of orbitals often changes a share by 10 to 60% of itself."}, "notes": ["Our DFT code projects the states on free atoms' orbitals, made orthogonal by Löwdin's method, and our own script averages over energy, so counts and shares are approximate.", "A shell's centre is the mean energy of the middle 80% of its filled states, over all its element's atoms, and its marks are the means around their 10% and 90% points. Its count includes its share of the bonds, so a formally empty shell has one too.", "What a shell has below the lowest energy that is counted, as in the 2s bands of N, O and F, is left out, so its count can be short.", "Energies are from the Fermi level, and states are counted down to −12 eV. A shell may have gaps between its marks, so its centre is a mean and needn't be a level. Weight in a distant band can pull a mark far out, and the centre too.", "The U lowers the filled states of the shell that it acts on and raises the empty ones, so these figures depend on its size.", "Densities of states are of both spins, and are converged to about 5%, except beside narrow peaks and in dips. Those at the Fermi level are averaged over about 0.1 eV, so beside a steep edge they take in its tail.", "The rest of the states lies in shells that aren't named, such as most elements' outer s, or in no orbital, as between the atoms. Most metals' empty p shells aren't projected on, so their neighbours' counts and shares take in part of that weight.", "The empty d shell of Ca is projected on for the shares, and not for the counts.", "The d shell of Ca is wide enough to take in part of the neighbours' states, so its weight at the Fermi level can be too high.", "The remaining notes are on the crystal's structure and ground state.", "r²SCAN+U can choose the wrong magnetic order, or give one to a crystal that really has none."], "caution": "The crystal's structure or ground state is in some doubt; see the notes after the results.", "values": {"filled_shells": {"Ni 3d": {"electrons_per_atom": 8.1, "centre_eV": -3.12, "lower_mark_eV": -5.6, "upper_mark_eV": -1.0}, "Ru 4d": {"electrons_per_atom": 5.4, "centre_eV": -4.9, "lower_mark_eV": -6.6, "upper_mark_eV": -0.6}, "O 2p": {"electrons_per_atom": 5.1, "centre_eV": -2.95, "lower_mark_eV": -5.9, "upper_mark_eV": -0.9}}, "states_at_the_fermi_level_per_eV_per_atom": 0.47, "mean_states_per_eV_per_atom_in_ranges_from_the_fermi_level": {"−1.5 to 0 eV": 0.7, "−0.3 to 0 eV": 0.5, "0 to 0.3 eV": 0.29, "0 to 1.5 eV": 0.26}, "shares_at_the_fermi_level_percent": {"O 2p": 56, "Ru 4d": 35, "Ni 3d": 3, "Ca 3d": 3, "the rest": 3}, "states_at_the_fermi_level_per_eV_per_atom_of_its_element": {"Ca 3d": 0.061, "Ni 3d": 0.16, "Ru 4d": 1.65, "O 2p": 0.44}}, "structure": {"cell": {"a": 9.35, "b": 5.411, "c": 5.467, "beta": 125.38}, "sites": [["Ca", "4i", 0.2502, 0, 0.7348], ["Ni", "2a", 0, 0, 0], ["Ru", "2d", 0, 0.5, 0.5], ["O", "4i", 0.2599, 0, 0.1654], ["O", "8j", 0.0533, 0.2541, 0.3112]], "relaxed_in": "r²SCAN+U (U = 2.4 eV on Ni)", "starting_structure": "a calculated one from the Alexandria database"}, "ground_state": {"method": "r²SCAN+U", "program": "our DFT code", "energy_above_hull_meV_per_atom": 21, "magnetic_order": "ferromagnetic", "kind_of_order_is_decided_in_this_method": false}, "notes_on_the_results": {"notes": ["Within 1.5 eV of the Fermi level the density of states, per eV and atom and averaged over about 0.1 eV, is highest (1.27) at −1.35 eV. It stays above half of that from −2.83 to −0.68 eV, which reaches beyond those 1.5 eV. Within 1.5 eV of the Fermi level it is lowest (0.004) at +0.60 eV.", "The remaining notes are on the crystal's structure and ground state.", "The magnetic order is undecided, since the lowest states are too close to rank with confidence.", "The electrons with a U may settle in several states, and this is the lowest that a search found in this cell.", "The crystal comes out as a metal with its U, which suits insulators: a U favours moments, and an order of charges or orbitals that would open a gap can be missed.", "The ground state leaves out spin–orbit coupling, which is strong on Ru, and can change or remove the moments, and with them the order and any gap."]}, "run_times": {"this_property": ["Our DFT code, r²SCAN+U single point with density of states, 2 runs (10 atoms, 9×9×9 k-mesh, 17×17×17 k-mesh for the density of states, spin-polarised): 1.7 to 2.4 min each on 16 vCPUs (AMD EPYC).", "Of these, the runs added for the analysis of the shells (methods run: r²SCAN+U) used 38 vCPU-minutes.", "Of these, the runs added for the analysis of the Fermi level (methods run: r²SCAN+U) used 27 vCPU-minutes.", "A calculation may also rest on runs that weren't added for it."]}}